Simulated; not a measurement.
{"formula": "Li4NpO5", "space_group": "I4/m", "property": "orbital make-up of the electronic states", "method": {"name": "r²SCAN+U (U = 1 eV on Np), with Löwdin's projections of the states", "program": "dft", "known_error": "We haven't tested it with a U on an f shell, and without a U another choice of orbitals often changes a share by 10 to 60% of itself, and typically moves a centre by 0.1 eV, or by 0.3 for an early metal's d and 0.7 for a metal's p."}, "notes": ["The DFT code projects the states on free atoms' orbitals, made orthogonal by Löwdin's method, and our own script averages over energy, so counts and shares are approximate.", "A shell's centre is the mean energy of the middle 80% of its filled states, over all its element's atoms, and its marks are the means around their 10% and 90% points. Its count includes its share of the bonds, so a formally empty shell has one too.", "What a shell has below the lowest energy that is counted, as in the 2s bands of N, O and F, is left out, so its count can be short.", "Energies are from the valence-band top, and states are counted down to −12 eV. A shell may have gaps between its marks, so its centre is a mean and needn't be a level. Weight in a distant band can pull a mark far out, and the centre too.", "The U lowers the filled states of the shell that it acts on and raises the empty ones, so these figures depend on its size.", "In reality the 5f states of Np are much changed by spin–orbit coupling and by correlation, which are left out, so their figures are only a rough guide.", "The shares of the highest filled and the lowest empty state are means over any states that are degenerate with them. Those within 0.3 eV can differ, since a flatter band nearby can outweigh that state.", "The rest of the states lies in shells that aren't named, such as most elements' outer s, or in no orbital, as between the atoms. Most metals' empty p shells aren't projected on, so their neighbours' counts and shares take in part of that weight.", "The d shell of Np is wide enough to take in part of the neighbours' states, so its weight in the filled states can be too high.", "The remaining notes are on the crystal's structure and ground state.", "The ground state's moments on neptunium are the spins alone, without the orbital moments that spin–orbit coupling brings. The real moments on neptunium, and their order, may be quite different, or they may vanish.", "With spin–orbit coupling a gap in r²SCAN+U is usually too narrow, so it needn't be nearer the real one than the gap without.", "r²SCAN+U can choose the wrong magnetic order, or give one to a crystal that really has none."], "caution": "The crystal's structure or ground state is in some doubt; see the notes after the results.", "values": {"filled_shells": {"Np 6d": {"electrons_per_atom": 1.8, "centre_eV": -3.39, "lower_mark_eV": -4.0, "upper_mark_eV": -2.2}, "Np 5f": {"electrons_per_atom": 3.6, "centre_eV": -1.26, "lower_mark_eV": -2.8, "upper_mark_eV": 0.0}, "O 2p": {"electrons_per_atom": 4.8, "centre_eV": -2.09, "lower_mark_eV": -3.7, "upper_mark_eV": -0.6}}, "shares_within_0.3_eV_of_the_valence_band_top_percent": {"Np 5f": 48, "O 2p": 47, "the rest": 5}, "shares_within_0.3_eV_of_the_conduction_band_bottom_percent": {"Np 5f": 85, "O 2p": 11, "the rest": 3}, "shares_of_the_highest_filled_state_percent": {"O 2p": 82, "Np 5f": 9, "the rest": 9}, "shares_of_the_lowest_empty_state_percent": {"Np 5f": 90, "O 2p": 8, "the rest": 2}}, "structure": {"cell": {"a": 6.655, "c": 4.42}, "sites": [["Li", "8h", 0.1886, 0.4154, 0], ["Np", "2a", 0, 0, 0], ["O", "2b", 0, 0, 0.5], ["O", "8h", 0.0871, 0.7131, 0]], "relaxed_in": "r²SCAN+U (U = 1 eV on Np)", "starting_structure": "a calculated one from the Materials Project"}, "ground_state": {"method": "r²SCAN+U", "program": "dft", "energy_above_hull_meV_per_atom": 0, "magnetic_order": "antiferromagnetic"}, "notes_on_the_results": {"notes": ["The remaining notes are on the crystal's structure and ground state.", "The electrons with a U may settle in several states, and this is the lowest that a search found in this cell."]}, "run_times": {"this_property": ["r²SCAN+U single point with density of states (40 atoms, 4×4×4 k-mesh, 9×9×9 k-mesh for the density of states, spin-polarised): 1.9 min on 16 vCPUs (AMD EPYC)."]}}